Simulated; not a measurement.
{"step": "Cu(P(CH3)3)(acac)* → Cu(P(CH3)3)* + acac*", "covered_by": "CH3CH(CH2)CH3*, 5 in the cell, or 2.7 a nm²", "abbreviations": {"CH3CH(CH2)CH3": "isobutyl, C4H9", "acac": "acetylacetonate, C5H7O2"}, "face": "θ-CuAl₂(001)", "about": "Part of a network of reactions for the thermal atomic layer deposition of CuAl2 on itself. The slab was cut from the crystal at rev-vdW-DF2's lattice (a = 6.044, c = 4.870 Å), and is 7.1 Å thick, with its lowest 55% of atoms held and Al outermost. In rev-vdW-DF2 it had the lowest surface energy of 29 endings of 9 low-index faces that aren't polar, each in its smallest cell, at chemical potentials midway between those of the film's equilibria with its two neighbouring solids. In rev-vdW-DF2's tests of this slab with Cl, CO and an adatom, a finer k-mesh than the energies' moved an energy of adsorption by up to 0.07 eV (5.8%), a wider cell (where the site was the same) by 0.02 eV (1.8%), and more held layers by 0.10 eV (8.0%), where the percentages are of those energies' mean size. The film is taken to be this form of the crystal, though it may grow in another, or be amorphous.", "method": "Plane-wave PAW DFT in our DFT code. rev-vdW-DF2 made the structures and vibrations, from starts that learned potentials proposed, and r²SCAN+rVV10, optB88-vdW and RPBE are single points on those structures. optB88-vdW is close kin to rev-vdW-DF2, so their agreement shows little. RPBE has no dispersion, so it binds large fragments too weakly, to the slab and to each other. A star marks what is adsorbed. Energies are electronic, with no zero-point energy unless they say so. PET-MAD ran with D3 dispersion. The slab is Al80Cu30, with its lowest 60 atoms held, in a cell of 1.83 nm² by 25 Å, with a dipole correction. Its k-mesh is 2×2 shifted for structures and 3×3 for energies, which are extrapolated from a Gaussian smearing of 0.2 eV. Each energy had a search for lower electronic states. rev-vdW-DF2's also tested for a magnet, and the other methods have spin only where it found one. In a bond or a structure the slab's atoms are marked (s) and the layer's (l), and z is from the slab's highest atom under the layer alone. Atoms count as bonded within 1.22 times the sum of their covalent radii plus 0.1 Å, and hollows of different stacking aren't told apart. Wavenumbers are with the slab held still, so by the reduced mass the stretch of a bond to one of its atoms is too low, by up to about half where that atom is much the lighter. The layer is held still too, so the stretch of a heavy atom's bond to one of its light atoms can be several times too low. The layer's copies are spectators, and whatever the equation names is added to them. Every structure has that same count, which stay whole on the slab but are arranged anew, and its energy is taken against the layer alone, as its own search arranged it, which needn't be the lowest way. What is added can squeeze the spectators into the rest of a small cell, which can cost more than on a wide face at this coverage. Only a metal atom that is added, bare or in a complex, may bond to spectators, and not if one of its ligands is their like. Any other bond to one counts as another species, and so as another step. Whether such a layer would form, or last at a process's temperature, isn't tested here. Each reactant and product is at its lowest found, in a cell of its own with the whole layer. But Cu(P(CH3)3)(acac)* was sought by landing the free molecule, so a lower form may lie behind a barrier. A path may pass through such a form, and the values still count from the given one.", "the_layer_alone_in_rev-vdW-DF2": {"copies_by_their_bonds": {"C to 1 Al": 5}}, "search": "The learned potential PET-MAD began 32 scans, tried tops in 96 further arrangements of the spectators, and refined the lowest. DFT tried 3 of its lowest paths, and a lower one may exist. Moves between sites, of the spectators too, are taken to be faster than the step.", "known_errors": ["Against 15 barriers of small molecules on Ru, Rh, Ir and NiAl, derived from measurements (three are those of functionals that match molecular beams, one of them RPBE), the mean absolute error was 0.41 eV (46% of the mean size) in rev-vdW-DF2, 0.50 (55%) in r²SCAN+rVV10, 0.35 (39%) in optB88-vdW and 0.16 (18%) in RPBE. On average rev-vdW-DF2 put the 7 from the gas 0.56 eV (77%) too low, the 5 splittings on the surface 0.29 eV (31%) too low and the 3 recombinations 0.28 eV (22%) too high. In rev-vdW-DF2, 29 differences between them of over 0.2 eV (0.87 on average) were 58% off, and 86% had the right sign. So rev-vdW-DF2 missed our pass mark (0.2 eV and 25%, with differences under 50% off and 85% right in sign). RPBE met it. Trends between faces are barely tested. No measured case had a halogen, a precursor or a large ligand, or was on Mo or a silicide.", "In all 26 whole reactions that were checked against tabulated enthalpies (of metal halides, carbonyls and RuO₄), all four methods put the way from the gaseous precursor to the film too far uphill, by a mean 1.6 to 1.9 eV a molecule (47% to 57% of the mean size). Their spread doesn't show this error, and how it's shared among the steps is unknown.", "That check is of clean faces. Among spectators only two values were checked, water's binding among O on Ru and CO's barrier to burning among O on Rh (with 0.44 of a layer, against the measured 0.5), and the mean absolute error was 0.18 eV (20% of the mean size) in rev-vdW-DF2, 0.33 (37%) in r²SCAN+rVV10, 0.18 (21%) in optB88-vdW and 0.27 (30%) in RPBE. These are too few for a pass.", "A lower arrangement may exist. A fragment that is no step's reactant has seldom had such a start.", "Of 161 random states and tops on covered faces, a search twice as long from another seed found one lower by over 0.1 eV for 29 (18%), by 1.12 eV at most, and only a higher one for 25. It found one for 1 of the 2 that had none.", "In 14 random cases with no spin in the narrower cells, VASP's r²SCAN+rVV10 gave the saddles' heights over their two ends within 0.008 eV of this program's on average (1.0% of their mean size), and 0.04 eV at worst."], "outcome": "On the lowest proposed path DFT found no saddle, and its start relaxed straight to the products. The top is no stationary point: DFT relaxed it with its reacting coordinates held where PET-MAD's path was highest, and with springs on any other bond within the adsorbate that was about to part.", "top_above_the_reactants_eV": {"covered": {"rev-vdW-DF2": 0.0, "r²SCAN+rVV10": 0.17, "optB88-vdW": 0.08, "RPBE": -0.05, "range": "0.22 eV, of values near zero (0.17 eV without RPBE)"}}, "top_above_the_free_molecule_eV": {"covered": {"rev-vdW-DF2": -3.65, "r²SCAN+rVV10": -4.02, "optB88-vdW": -4.05, "RPBE": -0.19, "range": "3.86 eV, 130% of their mean size (0.40 eV without RPBE)", "signs": "agree"}, "clean": {"rev-vdW-DF2": -3.55, "r²SCAN+rVV10": -3.79, "optB88-vdW": -3.79, "RPBE": -1.59}}, "entrance": "PET-MAD pressed the molecule through the layer onto the slab and lifted it off in several ways, and DFT relaxed only the highest point of the lowest one or two, with the height of its centre held and springs that keep its bonds from stretching far, which can raise it. A point whose layer then moved by over 0.8 Å is passed over, so the easiest way in may be lower. It lay 6.3 Å from the slab, and at -0.31 eV against the free molecule in rev-vdW-DF2. So no clear barrier over the gas was seen, but the potential may hide one further in. The layer moved by up to 0.6 Å in that relaxation, so a point further in may lie higher.", "rates": {"about": "By transition-state theory, at kT/h over the highest in free energy of the top and the two sides, with no tunnelling, diffusion or count of equivalent paths. Where two fragments meet, a constant is per site, and is to be multiplied by both coverages. The adsorbate's atoms vibrate harmonically on a rigid slab, with imaginary modes and those under 50 cm⁻¹ raised to that, which understates the entropy of what is loosely bound. They leave out the layer's own vibrations and the entropy of its arrangements. The products apart have no energy here, so no rise to them is counted.", "°C": [200, 300, 400], "forward": {"rev-vdW-DF2_zero_point_change_to_the_top_eV": 0.0, "rev-vdW-DF2_prefactor_over_the_top_at_300_°C_per_s": "2.6e+12", "log10_rate_constant_per_s": {"rev-vdW-DF2": [12.4, 12.4, 12.4], "r²SCAN+rVV10": [10.6, 10.9, 11.1], "optB88-vdW": [11.6, 11.8, 11.9], "RPBE": [12.9, 12.8, 12.8], "range": [2.3, 1.9, 1.7], "range_without_RPBE": [1.8, 1.5, 1.3]}}, "from_the_gas": {"about": "Of an ideal gas that is trapped at every collision, and then either leaves or takes this step, on 15 sites a nm². It assumes a free way to where the path begins, which may be a ready hole in the layer, so the real chance may be orders of magnitude lower.", "collisions_per_site_and_s_at_10_Pa": [5200.0, 4700.0, 4400.0], "log10_chance_per_collision_if_the_way_in_is_free": {"rev-vdW-DF2": [0.0, 0.0, 0.0], "r²SCAN+rVV10": [0.0, 0.0, 0.0], "optB88-vdW": [0.0, 0.0, 0.0], "RPBE": [-7.5, -7.7, -7.9], "range": [7.5, 7.7, 7.9], "range_without_RPBE": [0.0, 0.0, 0.0]}}}, "in_rev-vdW-DF2": {"apart": {"Cu(P(CH3)3)(acac)*": "Cu to 3 Al; O to 1 Al; C to 1 Al; O to 2 Al"}, "along_the_path": {"top": {"eV_against_the_top_on_the_structures_mesh": 0.0, "parting_Cu1–O7_Å": 3.94, "bonded": "Cu to 2 Al and 1 Cu; O to 1 Al; C to 1 Al; O to 2 Al"}, "after": {"eV_against_the_top_on_the_structures_mesh": 0.0, "parting_Cu1–O7_Å": 3.15, "bonded": "Cu to 3 Al; O to 1 Al; C to 1 Al; O to 2 Al"}}, "at_the_top": {"bonds_to_the_slab_Å": {"Cu1–Al(s)": [2.37, 2.45], "Cu1–Cu(s)": [2.46], "O7–Al(s)": [1.81], "C10–Al(s)": [2.08], "O15–Al(s)": [1.85, 1.9]}, "own_bonds_Å": {"C2–C6": 1.5, "C6–O7": 1.36, "C6–C8": 1.35, "C8–C10": 1.48, "C10–C11": 1.52, "C10–O15": 1.52, "Cu1–P20": 2.23, "C16–P20": 1.83, "P20–C21": 1.82, "P20–C25": 1.83}, "bader_charge_e": -2.76, "bader_charges_e": {"Cu1": -0.52, "C2": 0.03, "C6": 0.53, "O7": -1.37, "C8": -0.06, "C10": -0.2, "C11": 0.01, "O15": -1.42, "C16": -0.54, "P20": 1.56, "C21": -0.55, "C25": -0.53}, "work_function_eV": {"the_layer_alone": 4.11, "with_it": 3.63}, "wavenumbers_cm-1": "27 74 80 82 91 99 112 124 134 156 160 168 189 203 227 227 229 235 245 251 252 264 269 288 328 341 409 485 525 534 591 647 659 702 710 730 765 775 826 831 884 930 939 941 943 991 1012 1030 1056 1153 1185 1264 1268 1289 1309 1341 1355 1387 1396 1399 1406 1409 1409 1416 1420 1424 1430 1614 2905 2910 2938 2942 2947 2956 2964 2988 3016 3021 3027 3033 3045 3050 3071 3072", "to_the_nearest_spectators_Å": ["H23–H(l) 1.99", "H26–H(l) 2.05", "H23–H(l) 2.17"], "structure_Å": "Cu1 0.00 0.00 0.81; C2 -3.37 -1.82 3.26; H3 -3.36 -0.84 2.75; H4 -4.15 -1.82 4.03; H5 -2.39 -1.95 3.75; C6 -3.57 -2.91 2.25; O7 -2.64 -2.89 1.26; C8 -4.58 -3.80 2.32; H9 -5.28 -3.70 3.16; C10 -4.90 -4.94 1.42; C11 -5.42 -6.11 2.23; H12 -6.33 -5.81 2.77; H13 -5.70 -6.97 1.59; H14 -4.67 -6.45 2.97; O15 -3.64 -5.39 0.68; C16 0.80 -1.03 3.95; H17 1.70 -1.42 3.45; H18 1.05 -0.74 4.98; H19 0.05 -1.83 3.95; P20 0.15 0.39 3.00; C21 1.39 1.72 3.21; H22 1.64 1.90 4.27; H23 2.29 1.45 2.65; H24 0.98 2.64 2.77; C25 -1.18 1.01 4.10; H26 -1.55 1.97 3.73; H27 -2.01 0.30 4.17; H28 -0.75 1.16 5.11; Cu(s) 0.67 0.15 -1.55; Al(s) -1.06 1.72 -0.58; Al(s) -0.52 -1.89 -0.52; Al(s) -2.82 -3.92 -0.21; Al(s) -6.03 -4.40 -0.24; Al(s) -3.87 -6.79 -0.50; H(l) 4.26 1.31 2.34; H(l) -2.51 2.36 1.96; H(l) 3.68 3.08 2.35"}}, "notes": ["On the clean face, the Cu–O distance is already 2.24 Å in the minimum before the saddle, which is past what counts as a bond.", "Where a top lies below the reactants or the products, the barrier is only the rise to the higher of those."], "doubts": ["Some of these results are doubtful; see the notes after them."], "notes_on_the_results": {"doubts": ["Cu(P(CH3)3)(acac)*, with the layer, moves an atom of the slab by about 1.08 Å, so it doesn't simply lie on the face as that was cut.", "In rev-vdW-DF2 3 of 5 starts of Cu(P(CH3)3)(acac)* didn't stay as they were. The lowest of those became Cu(P(CH3)3)* + acac*, 0.13 eV below the given state, which may be short-lived.", "On PET-MAD 16 of 112 starts of Cu(P(CH3)3)(acac)* broke up, so it may split where it reaches the slab, as most of those starts put it in a ready hole in the layer. Its state is only the lowest that stayed whole."]}, "run_times": ["a search for a fragment's layers with the learned potential PET-MAD (266 atoms): 10,090 s on 16 vCPUs (AMD EPYC).", "anneals by molecular dynamics, and relaxations with a learned potential, and not DFT (175 atoms): 129 s on one shared H100.", "relaxations with a learned potential, and not DFT (175 atoms): 1 s on one shared H100.", "rev-vdW-DF2 relaxation of a slab in our DFT code, 5 runs (175 atoms): 218 to 525 s each on 16 vCPUs (AMD EPYC).", "rev-vdW-DF2 single point on a slab in our DFT code, with a search for lower electronic states, 3 runs (175 atoms): 139 to 397 s each on 16 vCPUs (AMD EPYC, Intel Xeon).", "a search for a fragment's poses with the learned potential PET-MAD (138 atoms): 2,880 s on 16 vCPUs (AMD EPYC).", "a search for a step's saddles with the learned potential PET-MAD, 2 runs (138 to 203 atoms): 1,628 to 2,870 s each on 16 vCPUs (AMD EPYC).", "a search for a fragment's poses among spectators with the learned potential PET-MAD (203 atoms): 4,066 s on 16 vCPUs (AMD EPYC).", "rev-vdW-DF2 search for a saddle and its ends in our DFT code, with the learned potential PET-MAD choosing the steps (203 atoms): 1,992 s on 16 vCPUs (AMD EPYC).", "r²SCAN+rVV10 single point on a slab in our DFT code, with a search for lower electronic states (175 atoms): 445 s on 16 vCPUs (Intel Xeon).", "optB88-vdW single point on a slab in our DFT code, with a search for lower electronic states (175 atoms): 298 s on 16 vCPUs (Intel Xeon).", "RPBE single point on a slab in our DFT code, with a search for lower electronic states (175 atoms): 333 s on 16 vCPUs (Intel Xeon).", "rev-vdW-DF2 single point on a slab in our DFT code, with a search for lower electronic states (203 atoms): 184 s on 32 vCPUs (AMD EPYC).", "r²SCAN+rVV10 single point on a slab in our DFT code, with a search for lower electronic states (203 atoms): 134 s on 32 vCPUs (AMD EPYC).", "optB88-vdW single point on a slab in our DFT code, with a search for lower electronic states (203 atoms): 64 s on 32 vCPUs (AMD EPYC).", "RPBE single point on a slab in our DFT code, with a search for lower electronic states (203 atoms): 48 s on 32 vCPUs (AMD EPYC).", "rev-vdW-DF2 force constants of an adsorbate by finite differences in our DFT code, 5 runs (203 atoms): 850 to 1,322 s each on 16 vCPUs (AMD EPYC, Intel Xeon)."]}